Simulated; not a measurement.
{"formula": "Al2W3O12", "space_group": "Pbcn", "property": "a first look at the phonon spectrum and its stability", "method": {"name": "harmonic phonons in a learned potential, starting from the crystal as relaxed in r²SCAN", "program": "the learned potential PET-MAD", "settings": {"potential": "PET-MAD"}, "run_in": "PET-MAD", "by_quantity": ["highest phonon at Γ without LO–TO splitting: PET-MAD, harmonic, on a structure that the potential relaxed and DFT didn't"], "in_general": "The potential, and not DFT, relaxes the crystal. Force constants come from moving each atom in a supercell. A potential has no electric fields or spins, so the LO–TO splitting is missing. In PET-MAD, 14 of 217 non-magnetic crystals known at room temperature have imaginary modes, and nine in ten of the stable ones' entropies lie within 8% of measured ones (CRC Handbook; Robie and Hemingway, 1995). The potential gives the forces, and no DFT is run. Our own scripts relax the crystal, and find the force constants and frequencies at the calculated wavevectors. phonopy interpolates, and the scripts sum over its modes."}, "notes": ["Harmonic phonons in the learned potential PET-MAD, which learned r²SCAN, from moving each atom in a supercell at least 18 Å across. The potential itself relaxed the crystal, to 15.39 Å³ per atom, and every value here is for that structure, which DFT didn't relax. The potential has no electric fields, so a polar insulator's LO–TO splitting is missing, and the top of its spectrum may be too low.", "Dispersion: the lowest and highest modes' frequencies in cm⁻¹ along three lines from Γ, in the reciprocal axes of the conventional cell, up to the wave that doubles the primitive cell. A point with * is interpolated."], "caution": "Some of these results are doubtful; see the notes after them.", "values": {"has_no_imaginary_phonon_by_a_learned_potential": null, "lowest_optical_phonon_at_Γ_(negative_if_imaginary)_by_a_learned_potential_in_cm⁻¹": 27, "highest_phonon_at_Γ_without_the_LO_shift_by_a_learned_potential_in_cm⁻¹": 1030, "lowest_phonon_among_the_waves_that_double_the_cell_(negative_if_imaginary)_by_a_learned_potential_in_cm⁻¹": -11, "most_imaginary_phonon_(negative_or_0_if_there_is_none)_by_a_learned_potential_in_cm⁻¹": null, "top_of_the_phonon_spectrum_by_a_learned_potential_in_cm⁻¹": 1033, "mean_phonon_frequency_by_a_learned_potential_in_cm⁻¹": null, "ratio_of_the_lowest_phonon_gap's_upper_edge_to_its_lower_(1_if_there_is_no_gap)_by_a_learned_potential": null, "zero-point_energy_by_a_learned_potential_in_meV_per_atom": null, "vibrational_entropy_at_298_K_by_a_learned_potential_in_J/(K·mol_of_atoms)": null, "harmonic_heat_capacity_at_298_K_by_a_learned_potential_in_J/(K·mol_of_atoms)": null}, "structure": {"cell": {"a": 12.607, "b": 9.075, "c": 9.159}, "sites": [["Al", "8d", 0.1195, 0.2503, 0.0346], ["W", "4c", 0, 0.524, 0.25], ["W", "8d", 0.1448, 0.103, 0.3805], ["O", "8d", 0.0209, 0.1815, 0.4263], ["O", "8d", 0.0642, 0.3651, 0.8817], ["O", "8d", 0.0961, 0.4099, 0.165], ["O", "8d", 0.1394, 0.0902, 0.9076], ["O", "8d", 0.1703, 0.1369, 0.193], ["O", "8d", 0.2444, 0.1818, 0.4922]], "relaxed_in": "r²SCAN", "starting_structure": "a calculated one from the Materials Project"}, "notes_on_the_results": {"notes": ["Stability: not settled. The lowest mode is 11i cm⁻¹ at q = (1/2, 1/2, 0). That is within the calculation's noise of zero. It has 52% of its kinetic energy on O and 43% on W. O moves furthest. Here q is in the reciprocal axes of the conventional cell.", "At Γ the optical modes are at 27, 48, 48, 55, 60, 65, 65, 65, 69, 69, 69, 75, 78, 85, 86, 87, 88, 92, 92, 96, 100, 102, 102, 103, 109, 111, 113, 114, 118, 119, 121, 122, 123, 125, 126, 127, 130, 144, 150, 152, 153, 153, 155, 156, 159, 161, 175, 183, 190, 190, 194, 194, 200, 201, 206, 212, 212, 215, 222, 226, 227, 228, 231, 233, 236, 251, 252, 255, 255, 256, 262, 263, 266, 266, 268, 269, 271, 274, 274, 277, 277, 281, 281, 282, 284, 285, 288, 293, 293, 294, 300, 303, 306, 311, 311, 315, 315, 319, 321, 324, 325, 329, 331, 331, 332, 338, 339, 343, 344, 345, 350, 351, 353, 355, 356, 359, 361, 368, 369, 369, 369, 370, 371, 371, 376, 378, 378, 384, 387, 414, 414, 420, 421, 422, 422, 426, 426, 428, 430, 431, 434, 435, 435, 440, 452, 459, 462, 462, 464, 469, 491, 503, 503, 815, 816, 817, 818, 818, 821, 825, 826, 827, 831, 839, 855, 859, 859, 865, 866, 867, 868, 868, 868, 871, 871, 872, 874, 876, 881, 882, 884, 887, 959, 960, 967, 983, 986, 996, 999, 1000, 1002, 1004, 1005, 1006, 1009, 1016, 1018, 1018, 1018, 1022 and 1030 cm⁻¹. The whole spectrum's top is 1033 cm⁻¹.", "On the zone's boundary, where a wave doubles the cell, the lowest mode at each point is 11i cm⁻¹ at q = (1/2, 1/2, 0), 18 cm⁻¹ at q = (1/2, 0, 1/2), 18 cm⁻¹ at q = (0, 1/2, 0), 27 cm⁻¹ at q = (0, 0, 1/2), 27 cm⁻¹ at q = (1/2, 0, 0), 36 cm⁻¹ at q = (1/2, 1/2, 1/2) and 46 cm⁻¹ at q = (0, 1/2, 1/2).", "The following don't count as values, since they need every mode to be real, which is in doubt. With every imaginary mode taken as a real one of the same size, the sums over the zone give a mean frequency of 410 cm⁻¹, a zero-point energy of 76.3 meV per atom, and at 298 K an entropy of 20.4 and a heat capacity of 17.9 J/(K·mol of atoms). The lowest gap in the spectrum runs from 387 to 413 cm⁻¹.", "Along (ζ, 0, 0), ζ = 0: 0 (×3), 27, 48, 48, 55, 60, 65, 65, 65, 69, 69, 69, 75, 78, 85, …, 1018, 1018, 1018, 1022, 1030; ζ = 1/4*: 14, 17, 24, 38, 40, 47, 50, 57, 59, 61, 66, 71, 72, 77, 79, …, 1013, 1014, 1019 (×2), 1025, 1029; ζ = 1/2: 27 (×2), 33 (×2), 40 (×2), 54 (×2), 57 (×2), 73 (×2), 77 (×2), 79 (×2), 88 (×2), 92 (×2), 92 (×2), 96 (×2), 99 (×2), 104 (×2), 107 (×2), …, 1006 (×2), 1010 (×2), 1012 (×2), 1019 (×2), 1027 (×2).", "Along (0, ζ, 0), ζ = 0: as above; ζ = 1/4*: 22, 27, 39, 42, 42, 43, 48, 53, 54, 56, 57, 68, 68, 75, 76, …, 1018, 1019, 1019, 1025, 1033; ζ = 1/2: 18 (×2), 42 (×2), 44 (×2), 49 (×2), 61 (×2), 68 (×2), 70 (×2), 80 (×2), 81 (×2), 86 (×2), 90 (×2), 91 (×2), 104 (×2), 109 (×2), 115 (×2), …, 1008 (×2), 1010 (×2), 1013 (×2), 1020 (×2), 1027 (×2).", "Along (0, 0, ζ), ζ = 0: as above; ζ = 1/4*: 19, 26, 37, 40, 46, 49, 55, 56, 58, 63, 64, 69, 70, 70, 70, …, 1016, 1020, 1021, 1025, 1032; ζ = 1/2: 27 (×2), 47 (×2), 49 (×2), 57 (×2), 58 (×2), 64 (×2), 76 (×2), 77 (×2), 77 (×2), 86 (×2), 91 (×2), 95 (×2), 101 (×2), 101 (×2), 110 (×2), …, 1002 (×2), 1005 (×2), 1010 (×2), 1018 (×4), 1028 (×2)."], "on_the_method": {"caveats": ["Stability: not settled.", "The following don't count as values, since they need every mode to be real, which is in doubt. With every imaginary mode taken as a real one of the same size, the sums over the zone give a mean frequency of 410 cm⁻¹, a zero-point energy of 76.3 meV per atom, and at 298 K an entropy of 20.4 and a heat capacity of 17.9 J/(K·mol of atoms)."]}}, "run_times": {"this_calculation": ["The learned potential PET-MAD, relaxation, and finite-displacement phonons in a supercell (544 atoms, 408 displacements): 6.1 min on 16 vCPUs (AMD EPYC).", "phonopy, phonon spectrum and thermal properties from given force constants (68 atoms): 6 s on 4 vCPUs (AMD EPYC).", "phonopy, phonon dispersion from given force constants (68 atoms): 3 s on 4 vCPUs (AMD EPYC).", "Together these used 99 vCPU-minutes."]}}